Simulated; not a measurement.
{"property": "XPS core-level shifts at a defect", "host": "diamond", "formula": "C", "space_group": "Fd-3m", "defect": "O on a site of C next to O on a site of C", "symbol": "O_C–O_C(+2)", "charge": 2, "series": ["Core-level shifts of O in diamond", "Core-level shifts of the host's atoms around a guest on a site of C next to O on a site of C in diamond"], "method": "Every value is calculated by DFT, and not measured, in the plane-wave PAW program VASP 6.6.1. The cell has 216 sites, on a lattice from r²SCAN in our DFT code, with one mean-value k-point, a cutoff of 410 eV and the PAW files C and O. The start is the lowest state of this charge in an earlier search of many sites, shapes and spins, in r²SCAN and HSE06. Its relaxation is in the meta-GGA r²SCAN, as a closed shell. That state's bonds, charges and core levels are used to choose at most three atoms, within 5.5 Å of the defect. On that structure, r²SCAN, the screened hybrid HSE06 and the GGA PBEsol give each one's binding energy as the difference of two total energies (ΔSCF), without and with a whole core hole. Its electron leaves the cell, the valence electrons relax, and the atoms and the other core electrons are held. The hole has no spin, and there is no spin–orbit coupling. Such an energy holds a constant of the PAW file, so only its shift is given, from a reference in the same supercell. Our own code aligns each cell with the perfect one by its far atoms' core levels, and takes out the potential of a charged defect's images, as Kumagai and Oba's point charges (Phys. Rev. B 89, 195205) in the crystal's calculated static permittivity. The warm-ups start from neutral atoms' density, which in a charged cell draws a harmless warning from VASP's mixer (BRMIX).", "definitions": "A positive shift is to a higher binding energy. It's that between two peaks of one sample, with one Fermi level, in the limit of few defects. A defect that moves the Fermi level also moves all the peaks together, which isn't counted. A charged defect's own potential is counted, with no screening by free carriers or by a nearby defect of the other sign. The initial-state part is from the Kohn–Sham core level in the ground state, and the screening part is the rest, which is negative where the electrons screen the hole better than at the reference. The final state is the one that an SCF with a closed shell reached, and there are no satellites, widths or intensities. Few atoms lie beside a dilute defect, so a shift doesn't show that its peak could be seen. A small v is a vacancy.", "lab_check": "This method missed its lab check, whose mark was a mean miss of 25%. On 36 shifts of a host's atom with one or two known bonds changed, r²SCAN's mean miss was 0.63 eV, or 56% of the measured shifts' mean size (59% in HSE06 and 52% in PBEsol). Of the 34 that were measured at 0.3 eV or more, it gave 33 the right sign and 1 almost no shift, but it gave the smaller shift of Si–H in silicon the wrong sign. All are lines of O, C, Si, Ge or As, so no metal's line was checked, and none was measured at a lone defect in a bulk crystal. They are of the same bond at a surface, at an interface or in a film, where its strain, screening and charge differ. Our shift was too large in 13 of the 14 where our defect was charged (mostly O–H), and too small in 15 of the 22 where it was neutral. On 6 shifts between two forms of a guest, mostly in heavily doped or implanted samples, r²SCAN's mean miss was 2.55 eV (89%), with every sign right. Most of that miss is from two shifts in SiO₂ between forms of opposite charge, which it made about 2.5 times too large.", "known_error": "In our tests in r²SCAN, a cell about twice as large moved 35 shifts at 16 charged defects by a mean 0.02 eV (1.5% of their mean size) and at most 0.08, and 12 shifts at 6 neutral ones by a mean 0.04 eV (6%) and at most 0.15, at a deep defect in silicon. A cutoff of 600 eV with harder PAW files for the light elements moved 20 shifts by a mean 0.01 eV (0.7%). Like atoms' core levels in the perfect cells differ by up to 0.04 eV, and mostly by under 0.01, so a shift of under 0.1 eV means little. Searching 61 defects again, with three times the random moves, found a lower state at 7 of their 183 stable charges (4%).", "notes": ["With one k-point, atoms that should be alike beside a deep defect in silicon can differ in their places and shifts, and the most shifted of them is the one given. This host has shown the same error."], "lines": [{"line": "O 1s", "atom": "O1", "which": "the defect's own O", "neighbours_in_r²SCAN": "3 C at 1.53 Å", "against": "the line of O_i(0) in the same crystal", "shift_eV": {"r²SCAN": 3.97, "HSE06": 4.16, "PBEsol": 3.9}, "agreement_between_methods": "The three methods agree on the sign. They span 0.26 eV, or 6% of their mean size.", "parts_in_r²SCAN_eV": {"initial_state": 5.2, "screening": -1.23}, "alignment_and_images_included_in_r²SCAN_eV": 1.17, "reference_sites_in_r²SCAN": [{"neighbours": "2 C at 1.27 Å"}]}, {"line": "C 1s", "atom": "C5", "which": "the C whose bonds the defect changes most, or one of several such, which is on or near a site of its own, 1.5 Å from the nearest part of the defect", "neighbours_in_r²SCAN": "3 C at 1.51 to 1.53 Å and 1 O at 1.53 Å", "against": "the line of C in the perfect crystal", "shift_eV": {"r²SCAN": 3.44, "HSE06": 3.6, "PBEsol": 3.35}, "agreement_between_methods": "The three methods agree on the sign. They span 0.25 eV, or 7% of their mean size.", "parts_in_r²SCAN_eV": {"initial_state": 3.43, "screening": 0.01}, "alignment_and_images_included_in_r²SCAN_eV": 1.21, "reference_sites_in_r²SCAN": [{"neighbours": "4 C at 1.54 Å"}]}], "structure_in_r²SCAN": {"shape": "One O lies on a 4-fold site of C, with 3 C at 1.53 Å. One O lies on a 4-fold site of C, with 3 C at 1.53 Å. Those two atoms are 2.13 Å apart.", "largest_force_eV_per_Å": 0.02, "triplet_above_the_closed_shell_at_this_structure_and_k_point_eV": 3.02, "nearest_and_most_shifted_atoms": {"columns": "atom, x, y and z (Å from the defect's middle), and initial-state shift (eV; C 1s and O 1s) from its own site in the perfect crystal, or for one of the defect's own atoms from its reference", "rows": ["O1 -0.615 0.615 -0.615 +5.20", "O2 0.615 -0.615 0.615 +5.20", "C3 0.434 1.400 -1.400 +3.43", "C4 -0.433 -1.400 1.401 +3.43", "C5 -1.400 -0.433 -1.401 +3.43", "C6 1.400 0.433 1.401 +3.43", "C7 -1.400 1.401 0.435 +3.42", "C8 1.401 -1.401 -0.434 +3.42", "C9 -0.459 2.259 -2.259 +1.41", "C10 -2.259 0.459 -2.259 +1.41", "C11 0.459 -2.259 2.260 +1.41", "C12 -2.259 2.259 -0.459 +1.41", "C13 2.259 -0.459 2.260 +1.41", "C14 2.260 -2.259 0.459 +1.41", "C15 -1.310 -2.214 0.441 +1.81", "C16 1.311 2.213 -0.440 +1.81", "C17 -2.213 0.440 1.311 +1.81", "C18 2.214 -0.440 -1.310 +1.81"]}, "references": {"O_i(0)": "One O lies 0.88 Å from a 4-fold site of C, with 2 C at 1.27 Å. Of the host's other atoms, these have drawn apart: C–C from 1.54 to 2.38 Å."}, "primitive_cell_Å": ["0.0000 1.7799 -1.7799", "-1.7799 -1.7799 0.0000", "0.0000 1.7799 1.7799"], "supercell_matrix": [[-3, 0, 3], [-3, 0, -3], [-3, -6, -3]], "nearest_image_Å": 10.7}, "run_times": ["r²SCAN relaxation in VASP, with core levels and a triplet's single point, 2 runs (216 to 217 atoms): 301 to 361 s each on 16 vCPUs (AMD EPYC).", "r²SCAN relaxation of the perfect cell in VASP, with core levels and Bader charges (216 atoms): 156 s on 16 vCPUs (AMD EPYC).", "r²SCAN single point in VASP, and its Bader charges in critic2 (216 atoms): 141 s on 16 vCPUs (AMD EPYC).", "r²SCAN single points without a core hole and with each, in VASP, from a semilocal warm-up, 3 runs (216 to 217 atoms): 153 to 201 s each on 16 vCPUs (AMD EPYC).", "HSE06 single point without a core hole, in VASP, from a semilocal warm-up, 3 runs (216 to 217 atoms): 314 to 446 s each on 16 vCPUs (AMD EPYC).", "HSE06 single point with a core hole, in VASP, from a semilocal warm-up, 4 runs (216 to 217 atoms): 318 to 368 s each on 16 vCPUs (AMD EPYC, Intel Xeon).", "PBEsol single points without a core hole and with each, in VASP, from a semilocal warm-up, 3 runs (216 to 217 atoms): 142 to 230 s each on 16 vCPUs (AMD EPYC).", "PBEsol single point without a core hole, in VASP, from a semilocal warm-up (216 atoms): 80 s on 16 vCPUs (AMD EPYC)."]}